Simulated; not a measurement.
{"formula": "VFeRuAl", "space_group": "F-43m", "property": "lattice thermal conductivity", "of": {"temperature_K": 300}, "method": {"name": "the phonons' Boltzmann equation with three-phonon, four-phonon and isotope scattering but none by electrons, and wave-like tunnelling between branches, on forces from r²SCAN", "program": "The DFT code, phono3py 4.13 and FourPhonon 1.3, with our own scripts for the force constants", "known_error": "In our test of r²SCAN near 300 K on 44 crystals that are bonded in three dimensions, it lay typically 13% above single crystals' measured values and 50% above polycrystals', and one in ten was off by a factor of 2. None of those was a metal or a magnet, or held hydrogen."}, "notes": ["Fe and Ru are ordered here on sites with like surroundings, over which a real sample may mix them at random. The conductivity is the ordered model's. Scattering by disorder is left out, so the disordered alloy's may be several times lower, above all where it mixes unlike masses.", "The conductivity is a mean over directions, for the perfect lattice as it is at 0 K, whether or not that survives to this temperature.", "The force constants were fitted to the forces in 84 randomly displaced supercells, without the long-range forces of Born charges, which need a gap.", "In r²SCAN the crystal has no gap, or one of under 0.1 eV. Heat that electrons carry, which is most of a good metal's, is left out, and so is their scattering of phonons. In our test, InAs, InSb and black phosphorus, whose calculated gaps are under 0.1 eV, came within 13% of their measured conductivities. Cu, TiC and θ-TaN came within 15% of the lattice's part in published calculations that have that scattering, but W was 4 times as high. Al was about 2 to 3.5 times as high as published even without it. TiN, HfN, TaC and NbC, which were checked for their high values, were 4 to 9 times as high as published lattice parts.", "The strongest bonds set the cubic forces' share, which says little of a loosely held atom.", "The carriers' medians are weighted by the heat that each mode carries, and that of the free path needn't be the product of the other two. These medians follow whichever modes still carry the heat, so more scattering can raise them.", "Branches are counted from the lowest at each wavevector.", "The phonons' mesh has 3,375 wavevectors, and a listed mode's share of the heat is that of all its equivalent wavevectors together. The modes nearest Γ also stand for the longer waves that the mesh misses, so their shares, and those of the lowest frequencies, depend on the mesh.", "The grains' walls are taken to scatter every phonon.", "The heat capacity and the diffusivity too are the vibrations' alone.", "The supercells' electrons are smeared by 0.2 eV, which weakens any anomaly that comes from the Fermi surface.", "Wavevectors q are in the reciprocal axes of the conventional cell.", "The remaining notes are on the crystal's structure and ground state.", "r²SCAN puts the magnetic metals Cr, Fe and Co too low in energy beside many of their compounds, so one that has been made can seem unstable, most of all where that element is among its competing phases."], "caution": "The crystal's structure or ground state is in some doubt; see the notes after the results.", "structure": {"cell": {"a": 5.827}, "sites": [["V", "4a", 0, 0, 0], ["Fe", "4c", 0.25, 0.25, 0.25], ["Ru", "4d", 0.75, 0.75, 0.75], ["Al", "4b", 0.5, 0.5, 0.5]], "relaxed_in": "r²SCAN", "starting_structure": "a calculated one from the Open Quantum Materials Database"}, "values": {"conductivity_W_per_m_K": 41, "isotopically_pure_conductivity_W_per_m_K": 45, "conductivity_in_100_nm_grains_W_per_m_K": 22, "frequency_below_which_heat_is_carried_in_100_nm_grains_cm-1": {"50%": 159, "90%": 287}, "percent_of_heat_by_the_lowest_three_branches_in_100_nm_grains": 68, "lattice_thermal_diffusivity_mm2_per_s": 14, "isochoric_heat_capacity_MJ_per_m3_K": 2.92, "heat_carriers": {"median_free_path_nm": 71, "median_speed_km_per_s": 3.8, "median_lifetime_ps": 18, "percent_of_heat_capacity_that_carries_half_the_heat": 2.9}, "frequency_below_which_heat_is_carried_cm-1": {"50%": 127, "90%": 271}, "percent_of_heat_by_frequency_cm-1": {"0 to 50": 13, "50 to 100": 24, "100 to 150": 22, "150 to 200": 17, "200 to 250": 8, "250 to 300": 13, "over 300": 3}, "percent_of_heat_by_branch": {"1": 23, "2": 23, "3": 32, "4": 2, "5": 1, "6": 3, "7 to 12": 16}, "modes_that_carry_the_most_heat": [{"branch": 3, "at": "q = (1/15, 1/15, 1/15)", "equivalent_wavevectors": 8, "frequency_cm-1": 48, "speed_km_per_s": 7.2, "lifetime_ps": 100, "percent_of_heat": 4.8}, {"branch": 3, "at": "q = (1/5, 1/15, 1/15)", "equivalent_wavevectors": 24, "frequency_cm-1": 92, "speed_km_per_s": 6.8, "lifetime_ps": 35, "percent_of_heat": 3.1}, {"branch": 3, "at": "q = (2/15, 2/15, 0)", "equivalent_wavevectors": 12, "frequency_cm-1": 79, "speed_km_per_s": 7.0, "lifetime_ps": 39, "percent_of_heat": 2.0}, {"branch": 2, "at": "q = (1/15, 1/15, 1/15)", "equivalent_wavevectors": 8, "frequency_cm-1": 29, "speed_km_per_s": 4.3, "lifetime_ps": 120, "percent_of_heat": 1.9}, {"branch": 1, "at": "q = (1/15, 1/15, 1/15)", "equivalent_wavevectors": 8, "frequency_cm-1": 29, "speed_km_per_s": 4.3, "lifetime_ps": 120, "percent_of_heat": 1.9}, {"branch": 3, "at": "q = (4/15, 2/15, 0)", "equivalent_wavevectors": 24, "frequency_cm-1": 121, "speed_km_per_s": 6.4, "lifetime_ps": 25, "percent_of_heat": 1.7}, {"branch": 3, "at": "q = (2/15, 0, 0)", "equivalent_wavevectors": 6, "frequency_cm-1": 57, "speed_km_per_s": 7.2, "lifetime_ps": 52, "percent_of_heat": 1.7}, {"branch": 3, "at": "q = (1/5, 1/5, 1/15)", "equivalent_wavevectors": 24, "frequency_cm-1": 118, "speed_km_per_s": 6.5, "lifetime_ps": 22, "percent_of_heat": 1.6}], "heat_capacity_weighted_anharmonic_linewidth_percent_of_frequency": 0.27, "cubic_forces_at_classical_thermal_displacements_percent_of_harmonic": 9, "four_phonon_percent_of_heat_carrying_phonons_scattering": 4, "tunnelling_percent_of_conductivity": 0}, "ground_state": {"method": "r²SCAN", "program": "dft", "energy_above_hull_meV_per_atom": 30, "magnetic_order": "none"}, "notes_on_the_results": {"notes": ["The conductivity would be 4% higher without four-phonon scattering, and 5% lower in the relaxation-time approximation.", "Our own correction for the longest sound waves, which phono3py's mesh samples poorly, gives 7% of the conductivity.", "By the fitted force constants, the lowest optical mode at Γ is 234 cm⁻¹, with 74% of its kinetic energy on V and 17% on Fe; and the lowest mode of the waves that double the cell, at L, is 167 cm⁻¹, moving the atoms mostly across the wavevector, with 69% of its kinetic energy on Ru and 23% on V. A mode can be low because its atoms are heavy, so these shares needn't show which atom is held most loosely.", "A separate calculation of its harmonic spectrum, by frozen waves, found no imaginary mode at its own wavevectors.", "The remaining notes are on the crystal's structure and ground state.", "The ground state's bands, in r²SCAN, touch or overlap only slightly, and that functional can close a real gap."]}, "run_times": {"this_property": ["Drawing of randomly displaced supercells: 1 s on 4 vCPUs (Intel Xeon).", "r²SCAN single point, 82 runs: from 11 s (20 atoms, 72 k-points) to 80 s (32 atoms, 120 k-points) on 16 vCPUs, summing to 26 min.", "r²SCAN single point, 6 runs (16 atoms, 96 k-points): 30 to 34 s each on 4 vCPUs (AMD EPYC), summing to 3.2 min.", "phono3py and FourPhonon, phonon Boltzmann transport with three-phonon scattering and randomly sampled four-phonon processes, after a fit of force constants to given forces (4 atoms, 3,375 three-phonon q-points): 2.1 min on 16 vCPUs (AMD EPYC).", "Together these used 7.8 vCPU-hours."]}}